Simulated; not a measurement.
{"formula": "NiPtCu2", "space_group": "C2/m", "property": "magnetic ordering temperature, exchange couplings and magnons", "method": {"name": "r²SCAN linear response, with a classical Monte Carlo", "program": "The DFT code and UppASD 6.0.2"}, "notes": ["The spins are turned slightly, with all the electrons free to relax, and the energy is mapped on E = −Σ J e·e over pairs of unit vectors, so a positive J favours parallel spins.", "The Curie–Weiss temperature is much rougher than an ordering temperature, and can have the wrong sign where couplings compete.", "A coupling's neighbours are the number of such pairs that an atom of its first site has, on average.", "The values leave out spin–orbit coupling."], "caution": "Some of these results are doubtful; see the notes after them.", "values": {"neel_temperature_K": 47, "mean_field_temperature_K": 64, "curie_weiss_temperature_K": -1.1, "model_keeps_the_order": true, "magnon_bandwidth_meV": 142, "fastest_magnon_speed_km_per_s": null, "slowest_magnon_speed_km_per_s": null, "mean_spins_with_what_they_induce_μB": {"Ni": 0.33}, "chief_couplings": [{"pair": "Ni–Ni", "distance_Å": 2.65, "neighbours": 2, "spins": "opposed", "J_meV": 3.83}, {"pair": "Ni–Ni", "distance_Å": 4.42, "neighbours": 2, "spins": "parallel", "J_meV": 2.5}, {"pair": "Ni–Ni", "distance_Å": 4.49, "neighbours": 4, "spins": "half opposed", "J_meV": -0.35}, {"pair": "Ni–Ni", "distance_Å": 5.15, "neighbours": 4, "spins": "opposed", "J_meV": -2.33}, {"pair": "Ni–Ni", "distance_Å": 5.29, "neighbours": 2, "spins": "parallel", "J_meV": 0.6}, {"pair": "Ni–Ni", "distance_Å": 6.89, "neighbours": 4, "spins": "parallel", "J_meV": 0.39}, {"pair": "Ni–Ni", "distance_Å": 10.29, "neighbours": 4, "spins": "parallel", "J_meV": 0.67}, {"pair": "Ni–Ni", "distance_Å": 10.29, "neighbours": 4, "spins": "opposed", "J_meV": -0.1}]}, "structure": {"cell": {"a": 8.574, "b": 2.646, "c": 4.416, "beta": 101.49}, "sites": [["Ni", "2a", 0, 0, 0], ["Pt", "2d", 0, 0.5, 0.5], ["Cu", "4i", 0.2539, 0, 0.7611]], "relaxed_in": "r²SCAN", "starting_structure": "a calculated one from the Alexandria database"}, "ground_state": {"method": "r²SCAN", "program": "dft", "energy_above_hull_meV_per_atom": 43, "magnetic_order": "antiferromagnetic", "kind_of_order_is_decided_in_this_method": false}, "notes_on_the_results": {"notes": ["In this calculation it is a metal.", "All of one atom's couplings add up to: Ni +16.7 meV. In such a sum each counts as positive where it favours this order. The model fades them out between 12 and 24 Å, and each sum is of the faded ones, though the chief couplings are given whole. Couplings that aren't listed change these sums markedly. In the model, parallel spins lie 8.5 meV per spin above this order, with the structure held.", "In the model this order is stable against every small turn, so no spiral, canting or other order lies lower.", "Moments this small change their size as they turn, which the model leaves out, so the temperatures may be wrong by a factor of two or more. Couplings that oppose this order cancel 46% of those that favour it. The Monte Carlo's figure is sensitive to errors in that share.", "The magnons are from linear spin-wave theory without anisotropy. The higher magnons would be broadened by the electrons' spin flips. The model holds these small moments at a fixed size, so its magnons may be far off.", "The response is on a k-mesh of 968 points, with a smearing of 0.1 eV.", "A metal's distant couplings converge slowly. In our test on 142 metals of up to 16 atoms, by the force theorem, a k-mesh 1.5 times as fine, with the couplings faded out by 36 Å, changed the mean-field temperature by a median 1%. It changed those stiffnesses and magnon speeds that we would give as values by a median 3%, and one in ten by over 14%, and it reversed the order's stability against small turns in 9 of the metals.", "The state that began with all its spins parallel has lost its moments, and lies 2.3 meV per spin above this order in r²SCAN, which is far less than parallel spins do in the model. The long magnons' speed rests on that energy, so the model's, 15 to 84 km/s, isn't given as a value.", "The remaining notes are on the crystal's structure and ground state.", "The magnetic order is undecided, since the lowest states are too close to rank with confidence. Only some starts reach its moments, and DFT often gives such a metal moments that the real one lacks, so this one's may not be real."]}, "run_times": {"this_property": ["r²SCAN single point (8 atoms, 144 k-points, spin-polarised, light settings): 36 s on 4 vCPUs (Intel Xeon).", "r²SCAN single point with exchange couplings (8 atoms, 968 k-points, spin-polarised): 14 min on 16 vCPUs (Intel Xeon).", "UppASD, classical Heisenberg Monte Carlo temperature scan with the model's ground state and spin waves (2 spins and 1,192 couplings per cell, supercells of some thousands of spins): 5.2 min on 4 vCPUs (AMD EPYC).", "Together these used 4.2 vCPU-hours."]}}